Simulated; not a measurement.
{"formula": "TiTaSi", "space_group": "Fddd", "property": "plasma frequency and Fermi velocity", "method": {"name": "r²SCAN", "program": "The DFT code and BoltzTraP2 26.3.1", "known_error": "In our tests on 28 metals, its plasma frequencies missed the measured ones by 13% in the median and were mostly too high, most of all in the magnets Fe and FeSn, at 1.7 and 2.6 times the measured."}, "notes": ["BoltzTraP2 interpolated the bands from 485 irreducible k-points. The sums over the Fermi surface are at 300 K, without spin–orbit coupling. The plasma frequency is Drude's, unscreened. All electrons are taken to have one mean free path λ, which isn't calculated. Correlations that make electrons heavier are left out."], "values": {"plasma_frequency_eV": 3.2, "rms_fermi_velocity_1e5_m_per_s": 3.03, "resistivity_times_mean_free_path_1e-16_ohm_m2": 15.6, "lowest_plasma_frequency_eV": 2.05, "highest_plasma_frequency_eV": 3.95, "resistivity_times_mean_free_path_along_best_axis_1e-16_ohm_m2": 11.2, "resistivity_times_mean_free_path_along_worst_axis_1e-16_ohm_m2": 34.1}, "structure": {"origin_choice": 2, "cell": {"a": 4.998, "b": 8.63, "c": 17.552}, "sites": [["Ti", "16f", 0.125, 0.2961, 0.125], ["Ta", "16g", 0.125, 0.125, 0.5465], ["Si", "16g", 0.125, 0.125, 0.0008]], "relaxed_in": "r²SCAN", "starting_structure": "a calculated one from the Alexandria database"}, "ground_state": {"method": "r²SCAN", "program": "dft", "energy_above_hull_meV_per_atom": 0, "magnetic_order": "none"}, "notes_on_the_results": {"notes": ["The plasma frequency is 3.95 eV along b, 3.31 along a and 2.05 along c, with a root mean square of 3.20. On their own k-mesh, these sums have 0.67 states per eV and atom at the Fermi level.", "The resistivity times λ is 11.2 × 10⁻¹⁶ Ω m² along b, 13.6 along a and 34.1 along c, with a harmonic mean of 15.6."]}, "run_times": {"this_property": ["r²SCAN single point with band energies, 5 runs (12 atoms, 256 k-points): from 13 s (bands at 77 k-points) to 27 s (bands at 320 k-points) on 16 vCPUs, summing to 89 s.", "BoltzTraP2, band interpolation and Boltzmann transport, 3 runs (12 atoms, 7 bands): from 4 s (207 irreducible k-points) to 5 s (485 irreducible k-points) on 4 vCPUs (AMD EPYC), summing to 14 s.", "Together these used 25 vCPU-minutes."]}}